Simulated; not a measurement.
{"formula": "Mg3HfZr12", "space_group": "P4/mmm", "property": "orbital make-up of the electronic states", "method": {"name": "r²SCAN, with Löwdin's projections of the states", "program": "our DFT code", "known_error": "In our tests on 61 crystals, our DFT code and VASP agreed within 0.05 eV on a centre and 1 point on a share nine times in ten, but another choice of orbitals often changes a share by 10 to 60% of itself, and typically moves a centre by 0.1 eV, or by 0.3 for an early metal's d and 0.7 for a metal's p."}, "notes": ["Our DFT code projects the states on free atoms' orbitals, made orthogonal by Löwdin's method, and our own script averages over energy, so counts and shares are approximate.", "A shell's centre is the mean energy of the middle 80% of its filled states, over all its element's atoms, and its marks are the means around their 10% and 90% points. Its count includes its share of the bonds, so a formally empty shell has one too.", "Energies are from the Fermi level, and states are counted down to −17 eV. A shell may have gaps between its marks, so its centre is a mean and needn't be a level. Weight in a distant band can pull a mark far out, and the centre too.", "Densities of states are of both spins, and are converged to about 5%, except beside narrow peaks and in dips. Those at the Fermi level are averaged over about 0.1 eV, so beside a steep edge they take in its tail.", "The rest of the states lies in shells that aren't named, such as most elements' outer s, or in no orbital, as between the atoms. Most metals' empty p shells aren't projected on, so their neighbours' counts and shares take in part of that weight.", "These states are calculated without spin–orbit coupling, which would split Hf 5d."], "values": {"filled_shells": {"Hf 5d": {"electrons_per_atom": 3.0, "centre_eV": -1.5, "lower_mark_eV": -2.7, "upper_mark_eV": -0.4}, "Zr 4d": {"electrons_per_atom": 3.2, "centre_eV": -1.27, "lower_mark_eV": -2.8, "upper_mark_eV": -0.3}}, "states_at_the_fermi_level_per_eV_per_atom": 1.06, "mean_states_per_eV_per_atom_in_ranges_from_the_fermi_level": {"−1.5 to 0 eV": 1.24, "−0.3 to 0 eV": 1.02, "0 to 0.3 eV": 0.95, "0 to 1.5 eV": 1.06}, "shares_at_the_fermi_level_percent": {"Zr 4d": 77, "Hf 5d": 3, "the rest": 19}, "states_at_the_fermi_level_per_eV_per_atom_of_its_element": {"Hf 5d": 0.59, "Zr 4d": 1.09}}, "structure": {"cell": {"a": 4.501, "c": 17.924}, "sites": [["Mg", "1a", 0, 0, 0], ["Mg", "2g", 0, 0, 0.2485], ["Hf", "1b", 0, 0, 0.5], ["Zr", "1c", 0.5, 0.5, 0], ["Zr", "1d", 0.5, 0.5, 0.5], ["Zr", "2h", 0.5, 0.5, 0.2462], ["Zr", "4i", 0, 0.5, 0.1247], ["Zr", "4i", 0, 0.5, 0.3757]], "relaxed_in": "r²SCAN", "starting_structure": "a calculated one from the Alexandria database"}, "ground_state": {"method": "r²SCAN", "program": "our DFT code", "energy_above_hull_meV_per_atom": 57, "magnetic_order": "none"}, "notes_on_the_results": {"notes": ["Within 1.5 eV of the Fermi level the density of states, per eV and atom and averaged over about 0.1 eV, is highest (1.53) at −1.30 eV. It stays above half of that from −2.03 to +1.43 eV, which reaches beyond those 1.5 eV. Within 1.5 eV of the Fermi level it is lowest (0.72) at the upper end of that range."]}, "run_times": {"this_property": ["Our DFT code, r²SCAN single point with density of states (16 atoms, 192 k-points, 900-point k-mesh for the density of states): 38 s on 16 vCPUs (AMD EPYC)."]}}